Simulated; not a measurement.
{"formula": "NdScO3", "space_group": "Pnma", "property": "large polarons", "method": {"name": "r²SCAN, by Fröhlich's model and Feynman's solution of it, from the band masses, the Born charges and the vibrations at Γ", "program": "our DFT code", "known_error": "In our tests on six simple semiconductors and halides, the electrons' coupling lay within 20% of the value that follows from measurements in five (listed by Devreese, arXiv:cond-mat/0004497) and was half of it in CuCl (whose measured phonon we took from memory), and holes, edges of d or f bands and compounds of Pb, Bi or Po weren't tested; none of those tests used our PAW files with 4f in the core."}, "notes": ["With 4f held in the core, the band edges are those of the other electrons, and the real crystal may have a 4f level between them.", "Masses are in electron masses, at the polar phonons' energy from each band edge, and α is the Fröhlich coupling. The model leaves out short-range forces, which can trap a carrier whatever its α.", "Here k is in the reciprocal vectors of the cell that is given.", "The remaining notes are on the crystal's structure and ground state.", "Nd is calculated as trivalent, with its 4f electrons held in the core, so their moment and levels are left out. Its PAW file is pslibrary's, regenerated with an added f projector that was set by agreement with VASP.", "The gap in r²SCAN is usually too narrow, but the 4f levels that are left out, above all Pr's and Tb's, can really lie inside a wide gap, and make the real one narrower still."], "structure": {"cell": {"a": 5.8, "b": 8.019, "c": 5.578}, "sites": [["Nd", "4c", 0.0565, 0.25, 0.4844], ["Sc", "4a", 0, 0, 0], ["O", "4c", 0.4603, 0.25, 0.6081], ["O", "8d", 0.2001, 0.5571, 0.699]], "relaxed_in": "r²SCAN", "starting_structure": "a measured one from the Crystallography Open Database"}, "values": {"electron_frohlich_coupling": 3.54, "electron_polaron_binding_meV": 265, "electron_polaron_mass_m_e": 4.9, "hole_frohlich_coupling": null, "hole_polaron_binding_meV": null, "hole_polaron_mass_m_e": null, "mean_longitudinal_polar_phonon_meV": 71}, "ground_state": {"method": "r²SCAN", "program": "our DFT code", "energy_above_hull_meV_per_atom": 0, "magnetic_order_without_4f_moments": "none"}, "notes_on_the_results": {"notes": ["ε∞ is 4.53 and ε₀ is 23.8, and 1/ε∞ − 1/ε₀, as a mean over directions, is 0.179. The longitudinal polar modes that screen most lie between 46 and 82 meV.", "Electrons, at Γ: the conductivity mass is 1.9, and α uses ⟨√m⟩² = 2.0, over 2 bands. Summed over the polar modes, α is 3.54, and with a mean phonon of 71 meV the length √(ħ/2mω) is 5.2 Å. The polaron is bound by 265 meV, and its mass is 4.9. With the band's anisotropy, the coupling adds to the polaron's mass, to first order, as α = 4.25 would in a round band. The bands' mixing, which is left out, would make the polaron heavier. By direction and band, the masses run from about 0.84 to 6.2 or more, so one mass stands for them only roughly. So heavy a carrier, with so short a length, may really be a small polaron, which this model doesn't describe.", "Holes, at Γ: the conductivity mass is 2.7, and α uses ⟨√m⟩² = 3.2, over 2 bands. Summed over the polar modes, α is 4.47, and with a mean phonon of 71 meV the length √(ħ/2mω) is 4.1 Å. The polaron is bound by 340 meV, and its mass is 11. With the band's anisotropy, the coupling adds to the polaron's mass, to first order, as α = 5.75 would in a round band. The bands' mixing, which is left out, would make the polaron heavier. By direction and band, the masses run from about 0.46 to 9.6 or more, so one mass stands for them only roughly. The polaron's mass is unsure, since at so strong a coupling it rises steeply with any error in α, and the carrier may trap itself. Many carriers would lie further from the edge than the band was followed, so the conductivity mass and the polaron's mass are rough. None of these numbers for the holes counts as a value, since in some directions their band turns back short of the energy at which its mass is fitted, so that the fitted masses jump from one direction to the next, and since in r²SCAN another valley at a point near k = (0.13, 0, 0.21), or a flat stretch of the band, lies within 0.05 eV of their edge, and the model leaves that out.", "Each band within 0.12 eV of an edge is calculated out to 0.4 Å⁻¹ from it, and interpolated smoothly between the calculated directions. The conductivity mass is from the carriers' mean squared speed in those bands, by Boltzmann's weights. Their kT is set to two fifths of the phonons' energy, so that a parabolic band's current would be carried at that energy.", "For the coupling and the range of masses, a band is taken as a parabola in each direction, which understates α and the polaron's mass where it flattens further out. Where it doesn't reach the phonons' energy, the parabola is fitted where it comes nearest to that, and is rough. In the coupling, a split-off band counts by its Boltzmann factor at 300 K, or is left out if it's over 0.04 eV away and flat in some direction. A polaron's mass is the conductivity mass times the factor that Feynman's whole solution gives for the ellipsoid that best fits its band."]}, "run_times": {"this_property": ["Our DFT code, r²SCAN DFPT Γ-point phonons, permittivity and Born charges with their ground state (20 atoms, 36 k-points, 144-point k-mesh for the field's response in a reduced basis): 5.2 min on 16 vCPUs (AMD EPYC).", "Our DFT code, r²SCAN single point with band energies (20 atoms, 36 k-points, bands at 56 k-points): 7 s on 16 vCPUs (AMD EPYC).", "Our DFT code, r²SCAN single point with band energies, 4 runs (20 atoms, 36 k-points): from 11 s (bands at 10 k-points) to 14 s (bands at 4 k-points) on 4 vCPUs (AMD EPYC), summing to 50 s.", "Together these used 89 vCPU-minutes."]}}